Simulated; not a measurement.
{"formula": "Cu2CdGeTeS3", "space_group": "Cm", "property": "point defect", "of": {"defect": "Ge vacancy"}, "method": {"name": "r²SCAN supercell at one k-point, searched from several starting structures in PBEsol, corrected for its size, and set against HSE06's band edges", "program": "VASP 6.6.1, with our DFT code for the band edges and the permittivity, and pydefect 0.10.1 for the correction"}, "notes": ["Charges from +2 to −4 were calculated, in a supercell of 48 atoms whose images lie 10.4 Å apart. There, at one mean-value k-point, away from Γ, VASP relaxed 49 defect structures with PBEsol, and then, with r²SCAN, the best at each charge that the defect held. A relaxation stops, often at its first step in the second functional, once it is predicted to gain under 4 meV more in the first or 8 meV in the second, and that gain is counted. One that runs out of steps may have up to 50 meV left. The size correction (after Kumagai and Oba) uses a static permittivity of 11.2 to 11.7 by axis, from our DFT code's perturbation theory with r²SCAN. That functional gives this crystal a direct gap of only 0.50 eV, so the permittivity is a rough one, from a coarse k-mesh that avoids the points of high symmetry.", "The remaining notes are on the crystal's structure and ground state.", "r²SCAN puts Cu's and Ag's filled d levels too high, so such a compound's gap is typically 0.6 to 1.1 eV too narrow, and can close."], "caution": "Some of these results are doubtful; see the notes after them.", "values": {"host_band_gap_eV": 1.2, "stable_charges": null, "transition_levels": [{"charges": "+2/+1", "above_valence_band_eV": 0.55, "below_conduction_band_eV": 0.65}, {"charges": "+1/0", "above_valence_band_eV": null, "below_conduction_band_eV": null}, {"charges": "0/-2", "above_valence_band_eV": null, "below_conduction_band_eV": null}], "formation_energy_with_fermi_level_at_valence_band_top_eV": {"+2": 1.85, "+1": 2.4, "0": null, "-1": 3.95, "-2": 4.5}, "formation_energy_with_fermi_level_in_mid_gap_eV": null, "growth_for_these_energies": {"favours_the_defect": "most", "chemical_potentials_from_elements_at_0_K_eV": {"Ge": -0.07}, "in_equilibrium_with": ["the phases into which the crystal would decompose, in its place", "solid CdTe from the Materials Project", "solid GeTe from Alexandria", "solid Cu₅Ge₂S₇ (structure by analogy)", "solid Cu₂CdGeS₄ from the Materials Project", "solid GeS₂ from the Materials Project"]}, "opposite_growth": {"chemical_potentials_from_elements_at_0_K_eV": {"Ge": 0.0}, "in_equilibrium_with": ["the phases into which the crystal would decompose, in its place", "elemental Ge"], "adds_to_formation_energy_eV": 0.07}, "unpaired_electrons": {"+2": 0, "+1": 1, "0": 0, "-2": 0}, "capture_of_a_carrier": {"charge_before": 2, "captures": "electron", "zero_phonon_line_eV": 0.65, "relaxation_energy_eV": 0.38, "mean_phonon_energy_meV": 23, "huang_rhys_factor": 17.0, "classical_barrier_to_nonradiative_capture_eV": 0.05, "emission_peak_if_radiative_eV": null, "emission_width_at_300_K_eV": null}}, "structure": {"cell": {"a": 8.033, "b": 7.992, "c": 6.672, "beta": 125.58}, "sites": [["Cu", "4b", 0, 0.2234, 0], ["Cd", "2a", 0.4881, 0, 0.4547], ["Ge", "2a", 0.9656, 0, 0.4669], ["Te", "2a", 0.3575, 0, 0.7596], ["S", "2a", 0.8784, 0, 0.7346], ["S", "4b", 0.3474, 0.2754, 0.2073]], "relaxed_in": "r²SCAN", "starting_structure": "a calculated one from the Open Quantum Materials Database"}, "ground_state": {"method": "r²SCAN", "program": "our DFT code", "energy_above_hull_meV_per_atom": 41, "magnetic_order": "none"}, "notes_on_the_results": {"notes": ["Aligned by the mean electrostatic potential, HSE06's valence-band top lies 0.57 eV below r²SCAN's, and its conduction-band bottom 0.12 eV above r²SCAN's, whose gap is 0.51 eV with the supercell's settings. These values leave out spin–orbit coupling, which hardly changes the ground state's gap. Unless it is said below, a deep level stays put while those edges move, so its depth changes by that edge's shift.", "It isn't clear whether one of its orbitals shifts with a band edge from r²SCAN to HSE06, which leaves its level (−2/−3) unsettled.", "At a charge of −3, with one unpaired electron, its 3 nearest S (at first 2.28 Å away) move about 0.05 Å inwards, and its nearest Te (at first 2.56 Å away) moves about 0.35 Å inwards. At a charge of −2, its 3 nearest S (at first 2.28 Å away) move by up to 0.5 Å inwards, and its nearest Te (at first 2.56 Å away) moves about 0.6 Å inwards, and one S and one Te have formed a bond of 2.56 Å. At a charge of +1, with one unpaired electron and 66% of the atoms' spin on one Te and three S, one Te atom nearby moves 2.6 Å, into the empty site, and then has 3 S at 2.51 to 2.59 Å. At a charge of +2, one Te atom nearby moves 2.3 Å, into the empty site, and then has 3 S at 2.45 to 2.49 Å.", "These energies put the crystal 41 meV per atom above its competing phases of other formulas, so it is taken as level with them, which narrows the chemical potentials' range or fixes them.", "At a charge of +2 the defect can capture an electron from the conduction-band bottom, which frees 0.65 eV. The atoms then move, by 4.9 amu^½ Å in mass-weighted distance, and give 0.38 eV to phonons, so the emission peaks at 0.27 eV. Of that relaxation, 0.08 eV is the correction for the cell's size, mostly for the ions' polarisation beyond it. The motion and its forces are only those within the cell. By the forces that set off that motion, the phonons' mean energy is 23 meV, and so the Huang–Rhys factor is 17. That makes the band 0.22 eV wide at half its height in the cold, and 0.34 eV at 300 K. The two states' parabolas cross 0.05 eV up, which is the classical barrier to capture without light. Any error in HSE06's gap passes into these energies. Stiff modes rule the phonons' mean energy, so the Huang–Rhys factor is a lower bound. By these energies so much of what the capture frees goes to phonons that it would hardly give light, so its peak and width are only for information. In our tests in GaN, this method's emission peaks were 0.15 to 0.9 eV too low.", "At a charge of −2 or above, the vacancy's holes can bond the anions around it in many ways. So further starting structures brought those anions together, or moved one towards the empty site. The most promising new structures, if any, were also relaxed in r²SCAN, and count where it finds them clearly lower. A still lower one isn't ruled out. Not every starting structure settled in the search for a distortion that traps an electron at a charge of +2, so a lower state at a charge of +1 may have been missed.", "The energy at a charge of −3 turns on whether one of its orbitals shifts with a band edge from r²SCAN to HSE06, so neither that nor its levels are settled. The closed shell at a charge of 0 came out unstable beside a stable open one, from whose structure it wasn't started. So a lower form or spin of it may have been missed, and its energy and levels aren't settled. That charge may be the lowest in mid-gap, so the energy there isn't settled. The closed shell at a charge of −4 didn't come out stable, but may be, since in r²SCAN the size correction and the valence-band top's move to HSE06's come to over two thirds of its level's height. Whether a charge more negative than −2 is stable isn't known, since that turns on an energy that this method can't give.", "These numbers aren't settled, and are only for information. The charges that came out stable are +2, +1, −2 and −3. With the Fermi level at the valence-band top, the formation energy came out at 3.21 eV at a charge of 0, 5.66 eV at −3 and 7.52 eV at −4. Counted from the valence-band top, the runs put the level (+1/−2) at 0.70 eV and the level (−2/−3) at 1.17 eV. In mid-gap the formation energy came out at 3.00 eV.", "The level (+2/+1) lies inside r²SCAN's own valence band, and would leave the gap if it moved with that edge to HSE06's. Its structure at a charge of 0 isn't described here, and may differ by bonds that are broken or made. At a charge of +1 and +2 it has in effect become Te on Ge's site beside a vacancy of Te. No barrier to that change was calculated, so a plain vacancy may persist, with other levels. Only the nearest neighbours are listed, so longer bonds may be left out."], "on_the_method": {"known_error": "This sort of defect wasn't checked systematically, but donors' levels deeper than 0.1 eV were 0.4 eV from measured ones on average, and anion vacancies' 0.6 eV; formation energies were 0.5 eV off for Schottky and Frenkel pairs, nearly all in halides, and a like calculation of neutral oxygen vacancies was 0.8 eV off."}}, "run_times": {"this_property": ["Our DFT code, r²SCAN single point (8 atoms, 60 k-points): 6 s on 4 vCPUs (AMD EPYC).", "Our DFT code, HSE06 single point with band energies (8 atoms, 80 k-points, bands at 1 k-point): 44 s on 16 vCPUs (AMD EPYC).", "Our DFT code, r²SCAN single point with band energies (8 atoms, 5×5×5 k-mesh, bands at 4 k-points): 11 s on 4 vCPUs (AMD EPYC).", "Our DFT code, r²SCAN DFPT permittivity and Born charges with their ground state (8 atoms, 48 k-points): 69 s on 16 vCPUs (AMD EPYC).", "Our DFT code, r²SCAN DFPT Γ-point phonons with their ground state (8 atoms, 48 k-points): 9.9 min on 16 vCPUs (AMD EPYC).", "pydefect, finite-size charge corrections, 48 runs: 1 to 4 s each on 4 vCPUs, summing to 2.0 min.", "Its runs, timed or not, include those on the perfect crystal, and any on an element, but not those behind its hull of competing phases."]}}